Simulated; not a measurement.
{"formula": "TbInO3", "space_group": "P6_3cm", "property": "Bader charges", "method": {"name": "r²SCAN, with Bader's analysis of the density", "program": "our DFT code", "known_error": "In our tests on ten compounds of lanthanides with 4f in the core, our DFT code's charge on the lanthanide was 0.03 to 0.08 e higher than VASP's, and no other element's differed by more."}, "notes": ["A Bader charge is not an oxidation state: in a salt it's usually smaller, and in an alloy it also counts how the atoms share the space.", "Our own script averages the atoms' charges, and gives any maximum of the density on a bond between two like atoms of a non-metal or metalloid to those atoms.", "The remaining notes are on the crystal's structure and ground state.", "Tb is calculated as trivalent, with its 4f electrons held in the core, so their moment and levels are left out. Its PAW file is pslibrary's, regenerated with an added f projector that was set by agreement with VASP.", "Tb's filled 4f level can really lie above the anions' bands, and narrow the gap greatly.", "The gap in r²SCAN is usually too narrow, unless a real 4f level lies inside it."], "caution": "The crystal's structure or ground state is in some doubt; see the notes after the results.", "values": {"mean_charges_e": {"Tb": 2.21, "In": 1.9, "O": -1.37}, "mean_basin_volumes_Å3": {"Tb": 13.8, "In": 13.5, "O": 14.4}}, "structure": {"cell": {"a": 6.312, "c": 12.279}, "sites": [["Tb", "2a", 0, 0, 0], ["Tb", "4b", "1/3", "2/3", 0.0374], ["In", "6c", 0.3335, 0, 0.2712], ["O", "2a", 0, 0, 0.3027], ["O", "4b", "1/3", "2/3", 0.2429], ["O", "6c", 0.3053, 0, 0.1004], ["O", "6c", 0.3626, 0, 0.4402]], "relaxed_in": "r²SCAN", "starting_structure": "a measured one from the Crystallography Open Database"}, "ground_state": {"method": "r²SCAN", "program": "our DFT code", "energy_above_hull_meV_per_atom": 0, "magnetic_order_without_4f_moments": "none"}, "notes_on_the_results": {"notes": ["The remaining notes are on the crystal's structure and ground state.", "Learned potentials relaxed some other structures of this formula and put them higher, and DFT didn't calculate them, so one may still be lower."]}, "run_times": {"this_property": ["Our DFT code, r²SCAN single point with Bader charges (30 atoms, 108 k-points): 49 s on 4 vCPUs (AMD EPYC)."]}}